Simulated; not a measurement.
{"title": "As in place of N, by its depth in GaN(0001)-2×2 with Ga adatoms", "sort": "surface segregation", "process": "epitaxy on GaN from the vapour, or its doping, pretreatment or contamination", "equation": "As (deep) + N (shallow) → As (shallow) + N (deep)", "surface": "GaN(0001)-2×2 with Ga adatoms: the face that ends in Ga, with one adatom over a second-layer atom (the T4 site) and one rest atom in each 2×2 unit. It is clean.", "series": [{"series": "surface segregation, as the dopant changes (its sublattice: anion sites; crystal: GaN; face: (0001)-2×2 with metal adatoms; cover: none)", "what_changes": "the dopant", "here": "As"}, {"series": "surface segregation, as the crystal changes (dopant: As; its sublattice: anion sites; face: (0001)-2×2 with metal adatoms; cover: none)", "what_changes": "the crystal", "here": "GaN"}, {"series": "surface segregation, as the face changes (dopant: As; its sublattice: anion sites; crystal: GaN; cover: none)", "what_changes": "the face", "here": "(0001)-2×2 with metal adatoms"}], "method": {"slab": "The slab has 10 atomic layers, and was built at the bulk's r²SCAN+rVV10 lattice constants. Its lowest two layers are held, as is the underside's ending of H on three dangling bonds in four and BF₃ on the fourth. The top's reconstruction and cover were chosen, and weren't tested against others. The dopant was relaxed from the lattice's sites. No other form, such as an interstitial, was searched for. For this record DFT relaxed all but the 45 held atoms of the slab's 144 (Ga₆₃B₃AsN₅₉H₉F₉), in a periodic cell of 11.01 by 11.01 Å at 120° (1.05 nm²) that is 27.5 Å high.", "dft": "Plane-wave PAW DFT in our DFT code, with a cutoff of 570 eV (around which the plane waves fade out), a 2×2 mesh of k-points shifted from Γ by 0.5 and 0.5 of a step, Gaussian smearing of 0.02 eV and a dipole correction. Structures were converged on r²SCAN+rVV10's own forces, to 0.03 eV/Å unless a doubt says otherwise, by our optimiser, in which a learned potential only chooses the next point. Each energy is then a single point with a search for lower electronic states, magnetic ones included. The values in HSE06-D3(BJ), rev-vdW-DF2 and RPBE are such single points on r²SCAN+rVV10's structures, and not those methods' own minima or saddles. RPBE has no dispersion term, so can put a state that dispersion binds, as it does a large adsorbed molecule, far too high.", "search": "Each slab was relaxed by DFT from the built lattice, with no search for rebuilt forms, so a lower form may exist."}, "known_errors": ["This sort of step missed our check against measurements. Against 6 measured segregation enthalpies on Si(001) and Ge(001), r²SCAN+rVV10 was off by 0.29 eV on average (53% of their mean size), and too low in 4. On the same structures the error was 0.30 eV (53%) in HSE06-D3(BJ), 0.26 eV (47%) in rev-vdW-DF2, 0.28 eV (51%) in RPBE. Of 9 differences over 0.3 eV between those cases, r²SCAN+rVV10 had the right sign in 8, and was off by 0.39 eV (72%) on average. The references are all one laboratory's, from growth that may not have reached equilibrium, and no compound was checked.", "On our structures, mostly of non-metals, VASP's single points repeated 133 of r²SCAN+rVV10's barriers to 0.008 eV on average (1% of their mean size), and 159 reaction energies to 0.012 eV (1%). A finer k-mesh moved such values by under 0.01 eV on average (under 1%), and by 0.17 eV at most.", "Segregation energies can depend more on the k-mesh than that average, where the dopant gives a carrier. A dopant can also give its carrier to the surface's own states, and its energy then needn't have levelled off by the deep reference's layer.", "Energies are electronic ones, extrapolated to no smearing, with no zero-point, thermal or entropy terms and no spin–orbit coupling. They hold for this slab and coverage, and the slab's size wasn't varied for this case."], "values": [{"quantity": "segregation energy to the second atomic layer", "definition": "The neutral slab's energy with the As atom there, less that with it in the sixth atomic layer, so it's negative where the shallower site is favoured. There is one As atom to 105 Å² of the face, so neither state is the dilute bulk's. Where a layer has several such sites, the lowest counts.", "eV": {"r²SCAN+rVV10": -1.76, "HSE06-D3(BJ)": -1.7, "rev-vdW-DF2": -1.66, "RPBE": -1.65}, "agreement": "The slab's 3 methods with dispersion agree on the sign, and span 0.10 eV, or 6% of r²SCAN+rVV10's value. RPBE, without dispersion, has the same sign as r²SCAN+rVV10."}, {"quantity": "segregation energy to the fourth atomic layer", "definition": "As for the value before, at this site.", "eV": {"r²SCAN+rVV10": -0.54, "HSE06-D3(BJ)": -0.56, "rev-vdW-DF2": -0.5, "RPBE": -0.51}, "agreement": "The slab's 3 methods with dispersion agree on the sign, and span 0.06 eV, or 11% of r²SCAN+rVV10's value. RPBE, without dispersion, has the same sign as r²SCAN+rVV10."}], "states": {"about": "All of these are r²SCAN+rVV10's, unless a key names another method. An atom's number is its place in the cell, and a bonded neighbour is any atom within about 1.3 times the sum of the covalent radii, which at a saddle can be a mere contact. A slab's gap and edges are those of the whole thin slab at its k-points, surface states and underside included, so they aren't the material's own. Those points omit Γ, so they can overstate even the slab's gap, and serve only to compare states. The dipole is the whole cell's, and is positive where its positive end is on top.", "each": [{"state": "As in the second atomic layer", "formula": "Ga₆₃B₃AsN₅₉H₉F₉", "forms_relaxed_by_dft": 2, "bonded_neighbours_Å": {"As17": "Ga3 2.27, Ga7 2.33, Ga6 2.33, Ga29 2.45"}, "bader_charges_e": {"As17": -0.83}, "gap_eV": {"r²SCAN+rVV10": 0.99, "HSE06-D3(BJ)": 1.45}, "band_edges_from_the_vacuum_eV": {"r²SCAN+rVV10": {"highest_filled": -4.66, "lowest_empty": -3.67}, "HSE06-D3(BJ)": {"highest_filled": -4.74, "lowest_empty": -3.29}}, "dipole_e_Å": 1.13, "positions_Å": "Ga3 0.74 1.29 18.98; Ga6 4.14 3.17 19.45; Ga7 0.68 5.17 19.45; As17 1.88 3.25 18.88; Ga29 1.83 3.17 16.43"}, {"state": "As in the fourth atomic layer", "formula": "Ga₆₃B₃AsN₅₉H₉F₉", "forms_relaxed_by_dft": 2, "bonded_neighbours_Å": {"As39": "Ga25 2.28, Ga27 2.28, Ga29 2.28, Ga51 2.30, Ga3 2.79"}, "bader_charges_e": {"As39": -1.07}, "gap_eV": {"r²SCAN+rVV10": 1.15, "HSE06-D3(BJ)": 1.64}, "band_edges_from_the_vacuum_eV": {"r²SCAN+rVV10": {"highest_filled": -4.84, "lowest_empty": -3.7}, "HSE06-D3(BJ)": {"highest_filled": -4.94, "lowest_empty": -3.3}}, "dipole_e_Å": 1.07, "positions_Å": "Ga3 0.92 1.59 18.64; Ga25 1.99 -0.28 16.60; Ga27 -1.24 1.59 16.60; Ga29 1.99 3.45 16.60; As39 0.92 1.59 15.85; Ga51 0.92 1.59 13.55"}, {"state": "As in the sixth atomic layer", "formula": "Ga₆₃B₃AsN₅₉H₉F₉", "forms_relaxed_by_dft": 2, "bonded_neighbours_Å": {"As65": "Ga77 2.24, Ga54 2.25, Ga55 2.25, Ga51 2.25"}, "bader_charges_e": {"As65": -1.02}, "gap_eV": {"r²SCAN+rVV10": 1.19, "HSE06-D3(BJ)": 1.67}, "band_edges_from_the_vacuum_eV": {"r²SCAN+rVV10": {"highest_filled": -4.92, "lowest_empty": -3.73}, "HSE06-D3(BJ)": {"highest_filled": -5.01, "lowest_empty": -3.34}}, "dipole_e_Å": 1.1, "positions_Å": "Ga51 0.77 1.33 14.01; Ga54 3.96 3.18 13.97; Ga55 0.78 5.02 13.96; As65 1.83 3.16 13.24; Ga77 1.83 3.17 11.00"}]}, "run_times": ["r²SCAN+rVV10 relaxation in our DFT code, with the learned potential PET-MAD choosing the steps, 6 runs (144 atoms): 199 to 316 s each on 16 vCPUs (AMD EPYC, Intel Xeon).", "r²SCAN+rVV10 single point in our DFT code, with a search for lower electronic states, 6 runs (144 atoms): 367 to 857 s each on 16 vCPUs (AMD EPYC, Intel Xeon, Intel Xeon 6975P-C).", "rev-vdW-DF2 single point in our DFT code, with a search for lower electronic states, 3 runs (144 atoms): 237 to 446 s each on 16 vCPUs (AMD EPYC, Intel Xeon).", "RPBE single point in our DFT code, with a search for lower electronic states, 3 runs (144 atoms): 261 to 659 s each on 16 vCPUs (AMD EPYC, Intel Xeon).", "HSE06-D3(BJ) single point in our DFT code, with a search for lower electronic states, 3 runs (144 atoms): 31 to 35 s each on one H100."]}